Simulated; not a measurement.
{"defect": "a dangling bond on Si, backed by two Si and one Ge", "passivant": "N in place of the Si", "place": "0.6 Å into the Si₀.₅Ge₀.₅ from interface 1, the upper (001) face of Si₀.₅Ge₀.₅ under SiO₂", "stack": "HfO₂/SiO₂ on Si₀.₅Ge₀.₅(001)", "series": ["one dangling bond's passivants (at H104, a dangling bond on Si, backed by two Si and one Ge) in a stack of HfO₂/SiO₂ on Si₀.₅Ge₀.₅(001), by the passivant", "N in place of the X (X is the site's own atom), at the dangling bond that H104 leaves in a stack of HfO₂/SiO₂ on Si(001), and in stacks of the same bonding, by the channel's share of Ge"], "model": "The clean cell has 289 atoms and is 10.9 × 10.9 Å in the plane. It repeats 16 Å of Si₀.₅Ge₀.₅, 6 Å of amorphous SiO₂, 10 Å of amorphous HfO₂ and 6 Å of amorphous SiO₂, with no vacuum. The cell is a periodic stack of 16 Å of Si₀.₅Ge₀.₅(001), at Si's r²SCAN lattice in the plane, and 10 Å of amorphous HfO₂, of about 9.5 g/cm³, with 6 Å of amorphous SiO₂ between them on each side. The alloy is ordered, and its outermost plane on each face is all Si. The channel's two faces have 24 Si–O and 4 Si–H bonds, and 2 Si–Si between their own atoms. The film has just enough oxygen to close every shell. The learned potentials NEP89 and PET-MAD melted the film and cooled it over about 160 ps, with restraints that kept the faces' chosen bonds, the layers and a small dipole, and kept it from crystallising. It was chosen from several such quenches for a clean gap and a weak field in the channel, in r²SCAN, as HfO₂/SiO₂ on Si(001), whose elements were then changed. r²SCAN made and undid 12 defects in it, to let it settle, and relaxed its atoms and its period. A real interface has many local structures, and this is only one model.", "method": "Plane-wave PAW DFT in our DFT code, with waves that fade out about a cutoff of 510 eV and end at 561, the one k-point (¼, ¼, ¼) and 0.01 eV of Gaussian smearing. The meta-GGA r²SCAN and the screened hybrid HSE06 each relaxed all the atoms, at a fixed lattice. The learned potential PET-MAD, which knows no charge, relaxed 11 starts of the bare defect and 16 with the passivant, and proposed their forms. Rough neutral single points, and then the relaxed states' orbitals, suggested which charges could be stable with the Fermi level between about -1.6 and 2.5 eV on HSE06's scale below. No charge past ±4 was tried, nor past ±2 in a cell that differs from the clean one only by an O atom or an added H. r²SCAN relaxed the likeliest forms, and any that were built by rule, with the charge +1, 0 or −1 when bare and +1, 0, −1 or −2 with the passivant. HSE06 relaxed the lowest of them, and further starts. Each charge's lowest state was then solved again with a free spin and a search for lower electronic states. A charge counts only if it stays at the defect, and its periodic images are removed by this study's own solution of Komsa and Pasquarello's model for layered dielectrics. The single points are only of the charges that HSE06 holds. So small a cell can't show a shallow level. A layer's band edges are calculated apart, in the same functional on a k-mesh, and lined up by the potential at its inner atoms. They are the bulk material's, and lack a thin layer's confinement, though a monolayer's are those of the lone sheet. A crystal's have r²SCAN's shift from spin–orbit coupling, which nothing else has, and a glass's lie in the tails of its bands. No energy has vibrations or temperature.", "known_errors": "Against 10 measured activation energies of H₂'s reaction with dangling bonds and of the H's loss, with zero-point terms, HSE06 was 0.35 eV off on average (16% of their size). That missed our marks, but beat predicting no change between like cases. The others' mean misses were: HISS 0.36 eV (17%), r²SCAN 0.39 eV (18%). At the Si and Ge of a channel, its barriers counted from H₂ in the gas were on average 0.33 eV too low (21%), and its energies to free an H atom 0.48 eV too high (18%). Some of the measured barriers count from H₂ dissolved in the oxide, which could move that first error by 0.1 eV (6%) either way. Those are all in Si, SiGe, SiC or SiO₂, and no other material's, passivant's or step's energy was checked. r²SCAN's anharmonic X–H stretches were on average 2.6% from 12 measured ones, some of them on free surfaces. That failed our check, as it did no better between like cases than predicting no change. Against 10 measured levels of dangling bonds at Si and SiC under SiO₂, HSE06 was 0.58 eV off on average (28% of the gap). That failed our check, as it did no better between like cases than predicting no change. On Si its +1/0 levels were on average 0.31 eV too low (28%), and its 0/−1 levels 0.13 eV too high (12%). On SiC those of a C adatom over a second-layer C, which may not be the measured centre, were 2.01 eV too high (62%). Against 46 measured levels of main-group defects in bulk crystals, placed in the middle of such stacks' channels, HSE06 gave a value for 43, and was 0.13 eV off on average (7% of the gap). That missed our marks, but beat predicting no change between like cases. Against 24 measured levels of transition metals placed likewise, HSE06 was 0.18 eV off on average (13% of the gap). That passed our check. Against 9 measured levels in insulators, which are less surely assigned, HSE06 gave a value for 7, and was 0.54 eV off on average (8% of the insulator's calculated gap), mostly too low. That missed our marks, but beat predicting no change between like cases. Against 36 measured valence offsets at insulators, HSE06 was 0.73 eV off on average (36% of their size), mostly too low. That missed our marks, but beat predicting no change between like cases. HSE06's isotropic hyperfine couplings were a median of 22% from 9 measured ones. That missed our marks, but beat predicting no change between like cases. This stack's HSE06 barrier for holes from amorphous HfO₂ into amorphous SiO₂, as a mean over its interfaces, is 0.54 eV (53%) under the median of 2 laboratories' measurements. This stack's HSE06 barrier for electrons from Si₀.₅Ge₀.₅ into amorphous SiO₂, as a mean over its interfaces, is 0.75 eV (24%) under one laboratory's measurement. A 4×4 k-mesh moved r²SCAN's formation energies of seven defects by up to 0.03 eV (about 1%) in a stack on Si that is 12 Å wide, and a Si vacancy's by 0.18 eV (about 5%) in one of 11 Å. The search for forms had one round unless the method says two, and it can miss a lower one, above all in a glass. After one round, a harder search put some charge over 0.1 eV lower in r²SCAN in 18 of 70 random defects, by 0.55 eV on average (19% of those formation energies) and up to 1.3. After two, a third round did so in 8 of 50 others, by 0.47 eV on average (23% of those formation energies) and up to 1.0. A state with fewer than two unpaired electrons had our DFT code's light search for lower electronic states, and its standard one lowered none of 180 such states. In 139 defects, VASP's r²SCAN levels on the same structures differed by 0.02 eV on average (0.8% of the first layer's HSE06 gap). In 73 cases drawn at random, a wider search from another seed found a passivated form over 0.1 eV lower in r²SCAN for 21, by up to 3.44 eV (74% of its binding energy). In 69 cases, VASP's r²SCAN binding energy on the same structures differed by 0.03 eV on average (0.5%).", "notes": ["At a level outside the gap of Si₀.₅Ge₀.₅, one of the two charges would in time give its carrier to those bands. It stays at the defect here, since this thin cell's gap is wider or its own atoms hold it.", "Bare: In a separate study of the same states, a cell of twice the area moved HSE06's level +1/0 by -0.11 eV (14% of the gap). So the levels aren't converged to better than that."], "conventions": "Edges, levels and orbitals count from each functional's own valence edge of Si₀.₅Ge₀.₅, where that layer comes nearest to the bare defect. A built-in field makes that edge vary with depth, which moves any energy that changes the charge. A binding energy is what it takes to remove the passivant, and a reaction energy is negative where passivation gives energy off. A solid element has its r²SCAN structure, a dense k-mesh, and no spin unless it's Cr, Mn, Fe, Co or Ni. An energy at an edge or at mid-gap has the Fermi level there in Si₀.₅Ge₀.₅, and each defect in its lowest held charge. Atoms keep their numbers in the clean stack, added ones follow those, and z runs across the layers. Each near atom is at its periodic image nearest the defect, so a bond may cross the cell's edge. An IAO charge is an atom's charge in our DFT code's intrinsic atomic orbitals.", "band_edges_eV": {"HSE06": {"Si₀.₅Ge₀.₅": {"valence": 0.0, "conduction": 0.74}, "amorphous SiO₂": {"valence": -4.49, "conduction": 2.98}, "amorphous HfO₂": {"valence": -3.71, "conduction": 1.85}}, "HISS": {"Si₀.₅Ge₀.₅": {"valence": 0.0, "conduction": 0.98}, "amorphous SiO₂": {"valence": -5.02, "conduction": 3.53}, "amorphous HfO₂": {"valence": -4.18, "conduction": 2.18}}, "TASK": {"Si₀.₅Ge₀.₅": {"valence": 0.0, "conduction": 0.72}, "amorphous SiO₂": {"valence": -4.26, "conduction": 4.24}, "amorphous HfO₂": {"valence": -3.42, "conduction": 1.9}}, "r²SCAN": {"Si₀.₅Ge₀.₅": {"valence": 0.0, "conduction": 0.42}, "amorphous SiO₂": {"valence": -3.86, "conduction": 2.5}, "amorphous HfO₂": {"valence": -3.15, "conduction": 1.29}}, "G₀W₀ from HSE06, in the bulk crystal, on HSE06's scale, with no like correction to the defect's levels": {"known_error": "G₀W₀'s edges aren't shown to be better than the hybrids'. It has no vertex terms or vibrations, its gap of Si is 1.41 eV, or 26% over the 1.12 measured at room temperature, and a start from r²SCAN made seven crystals' gaps 6 to 15% narrower.", "Si₀.₅Ge₀.₅": {"valence": -0.55, "conduction": 0.43}}}, "reaction_energy_at_mid-gap_eV": {"exchanging atoms with N₂ molecules and Si": {"HSE06": -0.01, "HISS": 0.03, "r²SCAN": -0.07}}, "effect on the gap of Si₀.₅Ge₀.₅": {"bare, it has a deep level in the gap; with the passivant, it has a deep level in the gap": ["HSE06", "HISS", "TASK", "r²SCAN"]}, "lowest_held_charges_as_the_Fermi_level_rises_through_that_gap": {"bare": {"HSE06": ["0", "−1"], "HISS": ["0", "−1"], "TASK": ["0", "−1"], "r²SCAN": ["0", "−1"]}, "passivated": {"HSE06": ["0", "−1"], "HISS": ["0", "−1"], "TASK": ["0", "−1", "−2"], "r²SCAN": ["0", "−1"]}}, "charge_transition_levels_eV": {"bare": {"0/−1": {"HSE06": 0.3, "HISS": 0.61, "TASK": 0.07, "r²SCAN": 0.1}}, "passivated": {"0/−1": {"HSE06": 0.71, "HISS": 0.94, "TASK": 0.52, "r²SCAN": 0.39}, "−1/−2": {"HSE06": 0.79, "HISS": 1.08, "TASK": 0.6, "r²SCAN": 0.55}}}, "agreement_of_the_functionals": {"all_give_the_reaction_with_the_elements_one_sign": false}, "bare_at_mid-gap_in_HSE06": [{"charge": "−1", "net_spin_moment_mu_B": 0, "atoms": [{"atom": "Si93", "bonds_angstrom": {"Si82": 2.402, "Si92": 2.444, "Ge87": 2.456}, "bond_angles_degrees": [96.1, 98.8, 101.4], "iao_charge": -0.27, "iao_charge_in_the_clean_stack": 0.09}], "largest_move_of_a_host_atom_angstrom": {"within 5 Å": 0.37, "beyond": 0.04}, "localised_orbitals": [{"eV": -0.15, "spin": "both", "filling": 1.0, "share_on_the_near_atoms": 0.61, "largest_shares": {"Si93": 0.32, "Si92": 0.06}}], "included_correction_for_periodic_images_eV": -0.05}], "passivated_in_HSE06": [{"charge": "0", "net_spin_moment_mu_B": 0, "atoms": [{"atom": "N290", "bonds_angstrom": {"Si92": 1.807, "Si82": 1.812, "Ge87": 2.055}, "bond_angles_degrees": [114.7, 118.6, 118.6], "iao_charge": -0.94}], "new_bonds_angstrom": {"Si82–N290": 1.81, "Ge87–N290": 2.06, "Si92–N290": 1.81}, "largest_move_of_a_host_atom_angstrom": {"within 5 Å": 0.45, "beyond": 0.3}, "included_correction_for_periodic_images_eV": 0.0, "near_atoms_angstrom": {"N290": [0.0, 0.0, 0.0], "Si92": [-1.32, -1.18, 0.34], "Si82": [-0.55, 1.56, -0.73], "Ge87": [1.86, -0.72, -0.5], "O103": [-2.02, -1.22, 1.87], "Si74": [-1.93, 0.7, -2.42], "Ge79": [0.83, -2.17, -2.17], "Ge83": [-3.21, -0.62, -0.99], "Ge84": [-0.57, -3.32, -0.58], "Si90": [-2.09, 3.01, 0.42], "Ge68": [-0.55, -0.79, -3.61], "Si77": [0.76, 3.21, -1.99], "Si78": [3.41, 0.56, -2.01], "O98": [-3.3, 2.05, 0.94], "Si96": [3.39, -2.39, 0.85], "O99": [2.28, -3.53, 1.15], "Si89": [-4.28, 0.82, 0.51]}}, {"charge": "−1", "net_spin_moment_mu_B": 1, "atoms": [{"atom": "N290", "bonds_angstrom": {"Si92": 1.715, "Si82": 1.733}, "bond_angles_degrees": [121.9], "iao_charge": -1.03}, {"atom": "Ge87", "bonds_angstrom": {"Si78": 2.448, "Ge79": 2.478, "Si96": 2.53}, "bond_angles_degrees": [95.9, 99.8, 109.8], "iao_charge": -0.02, "iao_charge_in_the_clean_stack": -0.13}], "new_bonds_angstrom": {"Si82–N290": 1.73, "Si92–N290": 1.71}, "largest_move_of_a_host_atom_angstrom": {"within 5 Å": 0.42, "beyond": 0.19}, "hirshfeld_spins": {"Ge87": 0.33, "N290": 0.12, "Si78": 0.08, "Si96": 0.08}, "hyperfine_couplings_MHz": [{"atom": "Ge87", "isotope": "Ge-73", "isotropic": -258.3, "principal_values": [-285.8, -245.8, -243.2]}, {"atom": "N290", "isotope": "N-14", "isotropic": 81.5, "principal_values": [76.1, 76.9, 91.4]}, {"atom": "Si78", "isotope": "Si-29", "isotropic": -66.6, "principal_values": [-81.0, -61.4, -57.5]}, {"atom": "Si96", "isotope": "Si-29", "isotropic": -57.5, "principal_values": [-77.3, -48.8, -46.5]}], "localised_orbitals": [{"eV": 0.29, "spin": "up", "filling": 1.0, "share_on_the_near_atoms": 0.54, "largest_shares": {"Ge87": 0.21, "N290": 0.09, "Si96": 0.06, "Si78": 0.06}}, {"eV": 1.13, "spin": "down", "filling": 0.0, "share_on_the_near_atoms": 0.48, "largest_shares": {"Ge87": 0.2, "N290": 0.08, "Si78": 0.07, "Si96": 0.06}}], "included_correction_for_periodic_images_eV": -0.05}, {"charge": "−2", "net_spin_moment_mu_B": 0, "atoms": [{"atom": "N290", "bonds_angstrom": {"Si92": 1.673, "Si82": 1.691}, "bond_angles_degrees": [127.7], "iao_charge": -1.1}], "new_bonds_angstrom": {"Si82–N290": 1.69, "Si92–N290": 1.67}, "largest_move_of_a_host_atom_angstrom": {"within 5 Å": 0.48, "beyond": 0.16}, "localised_orbitals": [{"eV": 0.61, "spin": "both", "filling": 1.0, "share_on_the_near_atoms": 0.48, "largest_shares": {"Ge87": 0.2, "N290": 0.08, "Si96": 0.06, "Si78": 0.06}}], "included_correction_for_periodic_images_eV": -0.24}], "higher_forms_with_the_passivant": {"charge −1": {"r²SCAN": [{"eV_higher": 0.87, "net_spin_moment_mu_B": 1, "new_bonds_angstrom": {"Si82–N290": 1.67, "Ge87–N290": 1.8}}]}}, "charges_tried_and_not_held_with_the_passivant": {"HSE06": {"+1": "a hole lay in the stack's own filled states, wholly or in part"}, "r²SCAN": {"+1": "a hole lay in the stack's own filled states, wholly or in part"}}, "run_times": ["r²SCAN relaxation in our DFT code, 6 runs (288 to 289 atoms): 192 to 553 s each on 16 vCPUs (AMD EPYC, Intel Xeon).", "search of the defect's forms with the learned potential PET-MAD, 2 runs (288 atoms): 235 to 255 s each on 16 vCPUs (AMD EPYC, Intel Xeon).", "r²SCAN single point with a search for lower states in our DFT code, 4 runs (288 to 289 atoms): 264 to 797 s each on 32 vCPUs (AMD EPYC, Intel Xeon).", "r²SCAN rough single points on the proposed forms in our DFT code, 3 runs (288 atoms): 272 to 352 s each on 16 vCPUs (Intel Xeon).", "r²SCAN relaxation in our DFT code, 4 runs (288 atoms): 253 to 368 s each on 32 vCPUs (AMD EPYC, Intel Xeon).", "HSE06 relaxation in our DFT code, 5 runs (288 to 289 atoms): 24 to 46 s each on one H200.", "HSE06 single point with a search for lower states in our DFT code, 4 runs (288 to 289 atoms): 78 to 85 s each on one H200.", "HISS single point with a search for lower states in our DFT code, 4 runs (288 to 289 atoms): 91 to 114 s each on one H200.", "TASK single point with a search for lower states in our DFT code, 4 runs (288 to 289 atoms): 223 to 1,117 s each on 32 vCPUs (AMD EPYC, Intel Xeon).", "r²SCAN relaxation in our DFT code, 13 runs (288 atoms): 16 to 45 s each on one H100.", "r²SCAN single point with a search for lower states in our DFT code, 3 runs (288 atoms): 21 to 35 s each on one H100.", "HSE06 relaxation in our DFT code, 4 runs (288 atoms): 28 to 58 s each on one H100.", "HSE06 single point with a search for lower states in our DFT code, 3 runs (288 atoms): 86 to 89 s each on one H100.", "HISS single point with a search for lower states in our DFT code, 3 runs (288 atoms): 89 to 114 s each on one H100.", "TASK single point with a search for lower states in our DFT code, 3 runs (288 atoms): 22 to 27 s each on one H100."]}